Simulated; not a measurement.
{"formula": "Tl3Y2SbS6", "space_group": "C2/m", "property": "band gap under pressure", "method": {"name": "r²SCAN+rVV10, from cells of slightly less and more volume with the shape and atoms relaxed, at 0 K", "program": "dft", "known_error": "In our tests of r²SCAN on nine mostly stiff crystals without moments, the gap's dE/d ln V was on average 1.0 eV from the measured one and its dE/dP 7 meV per GPa, though a soft crystal's error per GPa can be many times that."}, "notes": ["The slopes leave out spin–orbit coupling, which can change them.", "The remaining notes are on the crystal's structure and ground state.", "Without spin–orbit coupling, a narrow gap in r²SCAN+rVV10 of a compound of Sb, Te, Hg or Tl can be too wide as well as too narrow.", "With spin–orbit coupling a gap in r²SCAN+rVV10 is usually too narrow, so it needn't be nearer the real one than the gap without."], "structure": {"cell": {"a": 6.931, "b": 12.012, "c": 7.76, "beta": 107.34}, "sites": [["Tl", "2a", 0, 0, 0], ["Tl", "4g", 0, 0.3324, 0], ["Y", "4h", 0, 0.1666, 0.5], ["Sb", "2d", 0, 0.5, 0.5], ["S", "4i", 0.2334, 0, 0.7018], ["S", "8j", 0.2338, 0.333, 0.7004]], "relaxed_in": "r²SCAN+rVV10", "starting_structure": "a calculated one from the Alexandria database"}, "values": {"gap_slope_with_pressure_meV_per_GPa": -44.0, "gap_slope_with_log_volume_eV": 2.28, "least_direct_gap_slope_with_log_volume_eV": 1.25, "hydrostatic_bulk_modulus_GPa": 51.9}, "ground_state": {"method": "r²SCAN+rVV10", "program": "dft", "energy_above_hull_meV_per_atom": 11, "band_gap_eV": 1.13, "band_gap_with_spin_orbit_eV": 0.99, "magnetic_order": "none"}, "notes_on_the_results": {"notes": ["With 2% less and more volume (steps of 0.02 in ln V), and the shape and atoms relaxed, the pressure changes by +1.08 and −0.99 GPa, which is a bulk modulus of 51.9 GPa. Each 1% of volume changes a by 0.32%, b by 0.33% and c by 0.35%, and the angles too.", "The r²SCAN+rVV10 gap changes by −48 meV when squeezed and by +43 meV when stretched, so dE/d ln V is 2.28 eV and dE/dP is −44.0 meV per GPa.", "The least direct gap changes by −27 meV when squeezed and by +23 meV when stretched, so its dE/d ln V is 1.25 eV and its dE/dP is −24.0 meV per GPa."]}, "run_times": {"this_property": ["r²SCAN+rVV10 relaxation in a fixed cell, 7 runs (12 atoms, 135 k-points): from 8 s (1 step) to 32 s (3 steps) on 16 vCPUs (Intel Xeon), summing to 2.3 min.", "r²SCAN+rVV10 single point with band energies, 3 runs (12 atoms, bands at 46 k-points): from 7 s to 13 s (both of those: 40 k-points) on 16 vCPUs (Intel Xeon), summing to 28 s.", "Together these used 44 vCPU-minutes."]}}